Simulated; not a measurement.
{"formula": "La2Cu3Ga2", "space_group": "C2/m", "property": "relaxed structure and formation energy", "method": {"name": "r²SCAN", "program": "dft", "known_error": "On alloys and other crystals with few anions or none in our tests, it missed measured formation enthalpies by 0.05 eV per atom and volumes by 1.5% on average. Its competing phases and elements may have used any of our builds. Put on one zero, their energies agreed within 0.13 meV per atom in nine of ten, but about one magnetic run in fifty ended in another state."}, "notes": ["The hull is built from a list of measured and predicted phases of these elements, in the same method. Most of those were relaxed by a learned potential and then loosely by DFT, which in a few left the potential's cell as it was.", "In our tests the cohesive energies of 22 transition metals missed by 0.4 eV per atom on average, and a compound carries its elements' errors in proportion.", "The states at the Fermi level are averaged over about 0.1 eV.", "A label such as Cu1 counts that element's sites, in the structure's order.", "The formation energy is relative to double hcp La, fcc Cu and α-Ga.", "Our list of phases has no other structure of this formula, so none was compared."], "caution": "Some of these results are doubtful; see the notes after them.", "structure": {"cell": {"a": 11.026, "b": 4.21, "c": 6.694, "beta": 108.97}, "sites": [["La", "4i", 0.3332, 0, 0.2771], ["Cu", "2a", 0, 0, 0], ["Cu", "4i", 0.0577, 0, 0.3737], ["Ga", "4i", 0.3937, 0, 0.8212]], "relaxed_in": "r²SCAN", "before_relaxation": {"source": "a calculated one from the Alexandria database", "space_group": "C2/m", "cell": {"a": 10.751, "b": 4.294, "c": 6.699, "beta": 114.5}, "sites": [["La", "4i", 0.3527, 0, 0.235], ["Cu", "2a", 0, 0, 0], ["Cu", "4i", 0.0949, 0, 0.4164], ["Ga", "4i", 0.3535, 0, 0.7466]]}}, "values": {"formation_energy_eV_per_atom": -0.377, "energy_above_hull_meV_per_atom": 69, "cohesive_energy_eV_per_atom": 3.98, "band_gap_eV": 0.0, "states_at_fermi_level_per_eV_per_atom": 0.73, "unenhanced_sommerfeld_coefficient_mJ_per_K2_per_mol_of_atoms": 1.73, "density_g_per_cm3": 6.87, "volume_Å3_per_atom": 20.99, "magnetic_order": "none", "dimensions_of_bonding": 3, "is_polar": false, "nearest_neighbours_Å": {"Cu–Cu": 2.37, "Cu–Ga": 2.51, "La–Cu": 3.08}, "neighbours": {"La": "8 Cu at 3.08 to 3.67 Å, 5 Ga at 3.17 to 3.48 Å and 1 La at 3.91 Å", "Cu1": "2 Cu at 2.37 Å, 4 Ga at 2.51 Å and 2 La at 3.54 Å", "Cu2": "2 Cu at 2.37 and 2.42 Å, 2 Ga at 2.62 Å and 5 La (2 at 3.08, 2 at 3.15 and 1 at 3.31 Å)", "Ga": "4 Cu (2 at 2.51 and 2 at 2.62 Å), 1 Ga at 2.75 Å and 5 La at 3.17 to 3.48 Å"}, "lowest_mixture_of_other_formulas": [{"formula": "LaGa2", "space_group": "P6/mmm", "share_of_atoms": 0.429, "formation_energy_eV_per_atom": -0.819, "structure_is_from": "the Materials Project"}, {"formula": "LaCu2", "space_group": "P6/mmm", "share_of_atoms": 0.286, "formation_energy_eV_per_atom": -0.195, "structure_is_from": "the Materials Project"}, {"formula": "LaCu5", "space_group": "P6/mmm", "share_of_atoms": 0.286, "formation_energy_eV_per_atom": -0.137, "structure_is_from": "the Materials Project"}], "energy_above_that_mixture_meV_per_atom": 69}, "notes_on_the_results": {"notes": ["DFT reaches this structure both by itself and after a learned potential has taken the relaxation's first steps. No distortion of lower symmetry was looked for, except any that an order of spins or orbitals brings, so the crystal may be unstable against one.", "The crystal's relaxation moved far from the starting structure.", "No lower state came from starting with parallel or opposed spins."]}, "run_times": {"relaxation_and_ground_state": ["The learned potential PET-MAD, first guess at the structure, which DFT may not use (7 atoms): 12 s on 4 vCPUs (AMD EPYC).", "r²SCAN single point, 8 runs (7 atoms): from 12 s (240 k-points, light settings) to 30 s (240 k-points, spin-polarised, light settings) on 4 vCPUs (AMD EPYC), summing to 2.5 min.", "r²SCAN single point, 5 runs: from 8 s (7 atoms, 672 k-points) to 27 s (14 atoms, 144 k-points, spin-polarised, light settings) on 16 vCPUs (AMD EPYC), summing to 75 s.", "r²SCAN relaxation (7 atoms, 288 k-points, 7 steps): 15 s on 16 vCPUs (AMD EPYC).", "r²SCAN relaxation, 2 runs (7 atoms, 108 k-points): 11 s (2 steps) and 30 s (11 steps) on 4 vCPUs (AMD EPYC).", "r²SCAN single point with band energies (7 atoms, 288 k-points, bands at 424 k-points): 12 s on 16 vCPUs (AMD EPYC).", "Together these used 41 vCPU-minutes."]}}